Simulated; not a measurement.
{"formula": "CaAg2O4", "space_group": "I4_1/a", "property": "point defect", "of": {"defect": "interstitial O"}, "method": {"name": "HSE06 supercell at one k-point, with the atoms held where r²SCAN left them after a search in PBEsol, and corrected for its size", "program": "VASP 6.6.1, with our DFT code for the band gap and the permittivities, and pydefect 0.10.1 for the correction"}, "notes": ["Charges from +2 to −2 were calculated, in a supercell of 70 atoms whose images lie 10.1 Å apart. There, at one mean-value k-point, away from Γ, VASP relaxed 20 defect structures with PBEsol, and then, with r²SCAN, the best at each charge that the defect held. A relaxation stops, often at its first step in the second functional, once it is predicted to gain under 4 meV more in the first or 8 meV in the second, and that gain is counted. One that runs out of steps may have up to 50 meV left. The size correction (after Kumagai and Oba) uses a static permittivity of 10.5 to 13.5 by axis.", "Each charge's spin was chosen at a k-point that splits degenerate levels, and in PBEsol unless another came close there, so a higher one may be the true one. Only its likeliest places were calculated, so a lower one may have been missed. Only the nearest neighbours are listed, so longer bonds may be left out.", "The remaining notes are on the crystal's structure and ground state.", "In our tests on oxides and fluorides of Cu or Ag that is beyond divalent, the gap in r²SCAN was typically 45 to 65% narrower than HSE06's, which may itself be too wide."], "caution": "Some of these results are doubtful; see the notes after them.", "structure": {"origin_choice": 2, "cell": {"a": 5.939, "c": 10.056}, "sites": [["Ag", "8c", 0, 0, 0], ["Ca", "4b", 0, 0.25, 0.625], ["O", "16f", 0.1488, 0.0456, 0.8233]], "relaxed_in": "r²SCAN", "starting_structure": "a calculated one from the Materials Project"}, "values": {"host_band_gap_eV": 2.48, "stable_charges": [1, 0], "transition_levels": [{"charges": "+1/0", "above_valence_band_eV": 0.61, "below_conduction_band_eV": 1.87}]}, "ground_state": {"method": "r²SCAN", "program": "our DFT code", "energy_above_hull_meV_per_atom": 0, "magnetic_order": "none"}, "notes_on_the_results": {"notes": ["VASP then ran HSE06 on two of the defect's structures and on the perfect cell, with the atoms held. Those are the states that were stable in r²SCAN or might become so, and the hybrid hasn't tested any other charge. The valence-band top is the perfect cell's highest level, moved by r²SCAN's step from its k-point to the true top, and the gap of 2.5 eV is HSE06's by our DFT code.", "As the Fermi level rises through the gap, the defect's charge goes from +1 to 0. (+1/0) lies 0.61 eV above the valence-band top and 1.87 eV below the conduction-band bottom. No negative state was found to be stable in the gap.", "Counting from the valence-band top, the study from r²SCAN's energies, in the same gap, has (+1/0) at 0.87 eV.", "At a charge of 0, it has 1 O at 1.38 Å. At a charge of +1, with one unpaired electron and 74% of the atoms' spin on two O, it has 1 O at 1.36 Å.", "At a charge of +1, HSE06 leaves a force of 2.1 eV/Å, net of any in the perfect cell, on an atom, so that state might gain up to some tenths of an eV by relaxing.", "HSE06 often makes so wide a gap too narrow, by a few tenths of an eV or, in the widest, by over 2 eV, so levels may lie further from one edge or both than is given, and one just inside the true gap may be missed.", "The remaining notes are on the crystal's structure and ground state.", "Learned potentials relaxed some other structures of this formula and put them higher, and DFT didn't calculate them, so one may still be lower."], "on_the_method": {"known_error": "This sort of defect wasn't checked systematically, but donors' levels deeper than 0.1 eV were 0.3 eV from measured ones on average, and anion vacancies' 0.5 eV."}}, "run_times": {"this_property": ["Our DFT code, r²SCAN single point (14 atoms, 4×4×4 k-mesh): 6 s on 4 vCPUs (Intel Xeon Platinum 8488C).", "Our DFT code, HSE06 single point with band energies (14 atoms, 5×5×5 k-mesh, bands at 2 k-points): 89 s on 16 vCPUs (Intel Xeon).", "Our DFT code, r²SCAN single point with band energies (14 atoms, 5×5×5 k-mesh, bands at 4 k-points): 15 s on 4 vCPUs (Intel Xeon).", "Our DFT code, r²SCAN DFPT Γ-point phonons, permittivity and Born charges with their ground state (14 atoms, 128 k-points, further k-points of its own for the field's response): 41 s on 16 vCPUs (AMD EPYC).", "pydefect, finite-size charge corrections, 16 runs: 2 to 3 s each on 4 vCPUs (AMD EPYC), summing to 41 s.", "Its runs, timed or not, include those on the perfect crystal, and the semilocal search for the defect's structures."]}}